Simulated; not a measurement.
{"formula": "NiMn2Se3", "space_group": "P2_1/m", "property": "band gap", "method": {"name": "HSE06, without phonons or spin–orbit coupling", "program": "dft", "known_error": "In our tests HSE06 left no gap in two magnets that are measured to have one of about 1 eV or more."}, "notes": ["The calculation keeps the crystal's symmetry, so it could miss a gap that needs orbitals or charges to order, or atoms to pair.", "The remaining notes are on the crystal's structure and ground state.", "Without a U, r²SCAN+rVV10 can turn an insulating sulfide or selenide with moments into a metal, as r²SCAN did GaV₄S₈ in our tests, though most such metals had no gap in HSE06 either.", "r²SCAN+rVV10 can give a metal moments that are too large, or that the real one lacks, and can choose the wrong order.", "r²SCAN's large moments on Mn made several metals' volumes over 5% too large in our tests."], "caution": "The crystal's structure or ground state is in some doubt; see the notes after the results.", "structure": {"cell": {"a": 6.955, "b": 3.654, "c": 9.162, "beta": 84.11}, "sites": [["Ni", "2e", 0.0799, 0.25, 0.4187], ["Mn", "2e", 0.155, 0.25, 0.6965], ["Mn", "2e", 0.7319, 0.25, 0.0085], ["Se", "2e", 0.4363, 0.25, 0.8369], ["Se", "2e", 0.7348, 0.25, 0.5009], ["Se", "2e", 1.075, 0.25, 0.1619]], "relaxed_in": "r²SCAN+rVV10", "starting_structure": "a calculated one from the Open Quantum Materials Database"}, "values": {"band_gap_eV": 0.0}, "ground_state": {"method": "r²SCAN+rVV10", "program": "dft", "energy_above_hull_meV_per_atom": 104, "band_gap_eV": 0.0, "magnetic_order": "antiferromagnetic", "kind_of_order_is_decided_in_this_method": false}, "notes_on_the_results": {"notes": ["The remaining notes are on the crystal's structure and ground state.", "The crystal's relaxation moved far from the starting structure.", "The crystal's strongest bonds, judged by their lengths, formed layers before its relaxation, and now form a three-dimensional network.", "The magnetic order is undecided, since the lowest states are too close to rank with confidence.", "Against the structure on which the magnetic orders were first compared, the lowest one's relaxation strains the crystal by up to 1.3% and shifts atoms by up to 0.14 Å."]}, "run_times": {"this_property": ["HSE06 single point with band energies, 2 runs (24 atoms, 32 k-points, bands at 9 k-points, spin-polarised): 3.4 to 4.2 min each on 32 vCPUs (AMD EPYC).", "PBEsol+U single point, 2 runs (24 atoms, 8 k-points, spin-polarised): 19 to 28 s each on 4 vCPUs (AMD EPYC).", "PBEsol+U search for the lowest filling of the orbitals (24 atoms, 8 k-points, spin-polarised, light settings): 2.2 min on 16 vCPUs (AMD EPYC).", "Together these used 4.7 vCPU-hours."]}}